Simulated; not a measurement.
{"formula": "YCrC2", "space_group": "P6_3/mmc", "property": "magnetocrystalline anisotropy and orbital moments", "method": {"name": "r²SCAN with spin–orbit coupling, in the projected form, by second variation, summed by tetrahedra", "program": "dft", "known_error": "On 20 ferromagnetic metals in our tests, given their measured structures and orders, it had the measured easy direction for 16 and the anisotropy constant within a factor of two for 10, but another order can reverse its sign. r²SCAN has no unique form for spins that can tilt. On 60 random magnets with small cells, in the DFT code but with smearing, older PAW data and coarser k-meshes, the spin–orbit part in its multicollinear form, which we trust less, differed from the projected form's by a median of 21%, and had the other sign for 6. In the projected form, second variation came within 10% of self-consistent runs for 56 of the 58 of those that had both."}, "notes": ["The anisotropy is for 0 K, and includes the dipolar energy. We haven't tested the orbital moments against measurements.", "The remaining notes are on the crystal's structure and ground state.", "r²SCAN puts the magnetic metals Cr, Fe and Co too low in energy beside many of their compounds, so one that has been made can seem unstable, most of all where that element is among its competing phases.", "r²SCAN can give a metal moments that are too large, or that the real one lacks, and can choose the wrong order."], "caution": "The crystal's structure or ground state is in some doubt; see the notes after the results.", "values": {"anisotropy_constant_MJ_per_m3": 0.0097, "anisotropy_energy_meV_per_magnetic_atom": 0.0029, "easy_axis": "c", "hard_axis": "[120]", "direction_is_clear_of_the_k_point_error": false, "orbital_moments_μB": {"spins along c": {"Cr": -0.027}, "spins along a": {"Cr": -0.01}}}, "structure": {"cell": {"a": 3.401, "c": 9.581}, "sites": [["Y", "2a", 0, 0, 0], ["Cr", "2c", "1/3", "2/3", 0.25], ["C", "4f", "1/3", "2/3", 0.6725]], "relaxed_in": "r²SCAN", "starting_structure": "a calculated one from the Open Quantum Materials Database"}, "ground_state": {"method": "r²SCAN", "program": "dft", "energy_above_hull_meV_per_atom": 46, "magnetic_order": "antiferromagnetic"}, "notes_on_the_results": {"notes": ["In the calculated order, spins are opposed in 2/3 of the Cr–Cr pairs at 3.40 Å. The real crystal's pattern can be another.", "Spin–orbit coupling is added to the collinear state by second variation. In r²SCAN the spin moments within atomic spheres are Cr ±1.58 μB.", "The easiest direction comes out as c. Spins along a cost 0.0029 meV per magnetic atom more, and along [120], the hardest, 0.0585. The barrier between the first two is K = 0.0097 MJ/m³, to within about 0.0278 from the k-points and how they are summed. K is too near its error, so which direction is easier isn't settled. The order has less symmetry than the crystal, and this is for the domain whose spins are reversed by the shortest step along [110] and kept by that along a.", "In meV per magnetic atom, the energy along a less that along c is made of +0.0118 from spin–orbit coupling in second variation with smearing, −0.0011 from removing the smearing and −0.0078 from the dipolar fields between the atoms (without a sample's shape). Half the change in each element's spin–orbit energy is Y +0.0124, Cr −0.0005, C −0.0006. That splits what two elements cause together equally between them, and would add up to the first part if second order were exact.", "Orbital moments are means over a site's atoms, projected on orthogonalised (Löwdin) atomic orbitals, in second variation, and positive where parallel to the atom's spin.", "The dipolar part is summed over the spin density of the run without spin–orbit coupling. It leaves out each atom's field on itself, taking an atom to be all the points that lie nearest to it. With touching spheres as the atoms, it would be −0.0032 meV per magnetic atom, in place of −0.0078.", "In its projected form, r²SCAN sees the spin density only along the direction that is being tested, so a tilt of the spins away from that direction has no exchange field.", "The finest k-mesh has 1,536 points. The directions' energies are summed on it by tetrahedra, which have no smearing but converge more slowly with the k-mesh. The density, the spin and orbital moments and the elements' shares have a Gaussian smearing of 0.1 eV. The PAW data and the cutoff, of 528 eV, are the defaults of the DFT code.", "The remaining notes are on the crystal's structure and ground state.", "In its magnetic order, a distortion shifts atoms by up to 0.02 Å, which is averaged out in the structure that is given."]}, "run_times": {"this_property": ["r²SCAN single point (16 atoms, 192 k-points, spin-polarised): 51 s on 4 vCPUs (Intel Xeon).", "NumPy and SciPy, dipolar sum over the spin density: 14 s on 4 vCPUs (Intel Xeon).", "r²SCAN single point with force-theorem magnetic anisotropy, continued from the converged state (16 atoms, 192 k-points, 1,536-point k-mesh for the non-self-consistent bands, spin-polarised): 13 min on 4 vCPUs (Intel Xeon).", "Together these used 55 vCPU-minutes."]}}